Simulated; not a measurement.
{"material": "amorphous SiO₂/largely crystalline HfO₂ with an oxide layer of 50% Sc and 50% Tc", "family": "dipole layers between amorphous silica and largely crystalline hafnia", "design": {"dopant": "Sc", "codopant": "Tc", "share": 50}, "added_cations_1e14_per_cm2": {"Sc": 3.63, "Tc": 3.63}, "method": "Learned potentials made this structure. NEP89 quenched the two films, and PET-MAD relaxed them, and then, with every mass set to 25 u, melted the middle of the stack at 5000 K, held it at 3200 K for 4.5 ps, cooled it to 1400 K in 9 ps and then to 100 K, and relaxed it. r²SCAN at 500 eV (PAW, Γ point, dipole correction) then relaxed it for up to 12 steps, towards 0.12 eV/Å. Atoms tagged 0 stayed where the potentials put them, and those tagged 2 moved as one body. The undoped stacks' and crystalline oxides' values were calculated beforehand in the DFT code, with the same PAW files. A threshold shift is the vacuum step of a blank, which is the same stack with a layer of HfO₂, less this stack's. In trials with Tc alone, no chain of bonds joined the silica to the hafnia in 8 of 11 cells. The shift of such a cell is that of two separate faces with the oxide between them, and not of a bonded gate stack.", "check_against_measurements": "This method missed its check: for six elements, differences between mean shifts were 0.32 V off, where 0.25 was allowed and predicting no change gives 0.44. That supports a large change's direction, and not its size. The other quantities are unchecked. Measured with Sc alone, in other stacks: −0.05 V for a whole film of its oxide, with fixed charge taken out (Adachi et al., ECS Transactions 11(4), 157, 2007). No measured shift was compared for Tc.", "limits": "There is no silicon channel, gate metal or fixed charge, and the layer was put at the interface by hand. The potentials have no explicit long-range electrostatics. PET-MAD's energies favour large dipoles more than r²SCAN's do, so it probably exaggerates differences between layers. The slab's free faces can set its gap. The melt's height is fixed by an assumed volume for each oxide, which the added thickness mostly repeats.", "note": "This is one small glass. Its step scatters from glass to glass by 0.6 to 1.2 V, depending on the layer, so only the mean of many is a prediction. A state's shares are as the DFT code divides it among the atoms, and another division would give other shares.", "zero_of_the_shifts": "The blank only adds HfO₂ to HfO₂, which should shift nothing, yet its vacuum step lies 0.26 ± 0.05 V from that of the stack with no layer, for an unknown cause. So the zero of these shifts is unsure by about that much, and those from the blank were mostly more negative than the measured ones. This layer's mean shift is negative from the blank and positive from the stack with no layer, so the calculation doesn't show which way it moves a threshold.", "threshold_shift_of_all_cells_V": {"mean": -0.241, "standard_error": 0.084, "cells": 105, "mean_from_the_stack_with_no_layer": 0.039}, "r2SCAN": {"vacuum_step_hafnia_less_silica_eV": -1.127, "slab_gap_eV": 2.032, "highest_filled_state_shares": {"O": 0.95, "Si": 0.03, "Hf": 0.0, "Tc": 0.0, "Sc": 0.02}, "lowest_empty_state_shares": {"O": 0.48, "Si": 0.0, "Hf": 0.02, "Tc": 0.49, "Sc": 0.02}, "threshold_shift_V": -0.548, "largest_force_left_eV_per_angstrom": 0.113, "dopants": {"Sc": {"effective_coordination_number": 3.99, "oxygen_bond_angstrom": 1.999, "share_of_its_oxygens_on_Si": 0.47, "share_of_its_oxygens_on_Hf": 0.18}, "Tc": {"effective_coordination_number": 3.95, "oxygen_bond_angstrom": 1.712, "share_of_its_oxygens_on_Si": 0.0, "share_of_its_oxygens_on_Hf": 0.25}}, "Si_O_Si_bridges": 44, "oxygens_on_one_Si": 8, "O_O_bonds": 0}, "structure_from_the_learned_potentials": {"cell_angstrom": [10.5, 10.5, 31.0], "elements": "O O O Si O O O Si Si Si O O O O Si O O O O O O O O O O Si Si O O O Si Si O Si O O Si O O O Si Si Si O Si O O Si O O O O O O O O Si O Si O O Si Si O Si O Si Si O Si O O O Hf O O Hf O O Hf O O O Hf O O Hf Hf Hf O O Hf Hf O O O Hf Hf O O O O O O O Hf O Hf Hf Hf O O O O O O O Hf O O Hf O O Hf O Hf O O O Hf Hf O Hf O O O O O O O O Hf Hf O O O O O O O O Tc Tc Sc O O O O O O O Tc O Sc Tc Sc O O O O O Sc", "tags": "1001110110101101100000101001101011100010000010100111001000101100001101112212211111121222211122112122221221111212122211112211211111112121122221211111111111111111111111111111", "positions_angstrom": [[8.425, 10.456, 12.128], [8.244, 7.063, 5.316], [1.873, 1.411, 7.135], [2.355, 4.951, 11.329], [0.956, 4.516, 12.058], [2.201, 6.166, 10.286], [1.326, 9.439, 7.404], [7.614, 6.615, 11.053], [9.708, 2.515, 9.753], [7.905, 9.722, 8.611], [6.131, 1.251, 11.756], [9.821, 8.393, 6.594], [8.215, 8.104, 11.04], [1.294, 2.147, 13.396], [4.308, 3.884, 6.524], [2.992, 0.119, 12.139], [5.408, 3.399, 10.524], [9.495, 9.501, 8.941], [7.973, 9.884, 5.4], [5.726, 4.216, 5.801], [7.394, 2.097, 5.668], [3.8, 10.243, 7.629], [9.439, 3.138, 12.933], [7.485, 3.846, 7.717], [7.51, 5.911, 9.576], [7.238, 3.66, 6.104], [0.405, 1.994, 6.884], [0.347, 2.296, 10.847], [8.645, 5.786, 12.008], [1.698, 5.361, 7.871], [5.438, 7.935, 12.433], [2.68, 9.256, 8.252], [2.88, 3.764, 10.399], [3.108, 9.299, 11.307], [8.294, 1.941, 10.401], [7.784, 0.582, 7.73], [1.443, 4.853, 6.34], [3.001, 4.612, 5.83], [4.103, 2.6, 12.854], [8.394, 4.509, 5.326], [8.338, 4.94, 8.575], [3.43, 1.327, 7.524], [1.965, 6.646, 8.81], [0.536, 7.417, 8.867], [8.226, 8.889, 12.501], [4.382, 4.26, 8.128], [9.245, 4.101, 9.673], [0.031, 8.687, 7.996], [7.431, 8.528, 7.572], [2.489, 9.567, 9.822], [4.667, 8.774, 11.269], [6.698, 8.726, 13.103], [0.649, 3.451, 6.247], [0.347, 5.81, 5.537], [7.037, 10.119, 9.896], [4.195, 2.248, 6.437], [9.213, 5.822, 5.852], [9.158, 5.789, 7.479], [5.456, 2.73, 12.067], [9.852, 1.128, 6.004], [4.332, 7.578, 13.594], [0.425, 2.951, 12.377], [8.248, 0.815, 6.176], [3.086, 7.684, 8.191], [8.273, 8.459, 6.157], [10.147, 2.132, 8.28], [2.848, 7.017, 13.124], [4.159, 3.377, 9.5], [3.798, 1.894, 8.996], [7.441, 0.674, 11.061], [2.281, 8.098, 12.036], [6.112, 6.639, 11.678], [9.214, 1.081, 23.409], [5.29, 9.918, 24.109], [2.261, 0.565, 20.069], [4.017, 2.775, 25.307], [5.49, 6.239, 23.797], [10.07, 7.944, 19.772], [1.877, 6.256, 18.197], [1.131, 2.441, 19.957], [7.535, 2.658, 18.149], [0.283, 4.312, 19.834], [7.79, 10.433, 18.929], [2.91, 7.801, 25.053], [7.059, 0.685, 16.061], [1.122, 4.451, 23.614], [5.384, 2.705, 23.767], [7.844, 1.039, 24.945], [0.452, 6.448, 23.597], [1.312, 9.603, 17.543], [5.418, 0.961, 19.776], [8.679, 0.527, 20.651], [2.67, 4.454, 24.916], [3.471, 9.756, 25.502], [9.032, 3.915, 23.159], [7.269, 6.958, 22.746], [0.052, 2.65, 23.874], [0.849, 9.609, 19.572], [6.089, 8.187, 24.598], [6.938, 6.026, 25.294], [3.876, 4.358, 23.271], [6.404, 4.424, 23.39], [1.974, 3.046, 18.048], [8.804, 9.56, 24.907], [1.216, 8.396, 24.144], [0.907, 6.363, 20.056], [4.548, 7.685, 19.355], [3.788, 6.038, 18.51], [9.148, 4.043, 21.153], [8.065, 7.66, 24.468], [2.125, 8.272, 20.058], [9.213, 2.708, 25.426], [6.926, 4.555, 16.286], [1.539, 2.784, 25.479], [1.64, 6.21, 25.358], [1.194, 0.792, 23.938], [5.241, 2.702, 21.612], [8.363, 7.487, 21.101], [4.863, 4.368, 19.312], [2.915, 5.695, 20.297], [10.301, 9.889, 23.345], [3.944, 7.828, 23.395], [10.449, 7.837, 15.882], [4.116, 4.4, 21.265], [6.228, 0.096, 25.684], [3.587, 7.64, 21.32], [7.499, 4.674, 20.296], [4.624, 9.508, 21.378], [1.135, 4.48, 15.774], [3.994, 1.016, 21.094], [6.464, 3.063, 19.675], [2.796, 2.84, 20.987], [7.976, 4.352, 24.792], [9.698, 0.019, 16.032], [6.507, 0.977, 23.38], [9.527, 8.026, 22.948], [9.79, 5.962, 21.52], [6.738, 2.791, 25.275], [9.368, 6.084, 24.804], [3.894, 0.979, 23.431], [4.095, 6.067, 25.316], [6.087, 9.278, 19.663], [2.769, 1.175, 25.077], [0.047, 2.431, 21.624], [7.585, 9.484, 21.335], [7.917, 2.28, 20.939], [9.36, 8.25, 13.418], [9.143, 5.322, 17.686], [1.608, 9.829, 14.742], [7.145, 7.639, 19.604], [2.939, 2.497, 15.535], [8.606, 4.503, 16.315], [2.444, 3.776, 16.526], [8.628, 1.228, 17.497], [5.346, 9.595, 17.607], [3.3, 5.577, 12.461], [9.279, 2.88, 16.264], [6.545, 3.612, 12.836], [9.148, 5.42, 14.916], [4.855, 1.821, 17.266], [1.575, 6.728, 14.047], [5.409, 0.438, 16.487], [10.4, 10.097, 21.36], [2.973, 1.242, 13.65], [0.52, 9.414, 15.978], [8.112, 3.862, 11.831], [4.949, 6.199, 21.75], [1.724, 6.814, 22.021], [10.186, 1.039, 19.112], [3.777, 4.918, 16.675], [4.431, 0.187, 15.101], [10.176, 6.476, 13.547]]}, "structure_after_r2SCAN": {"cell_angstrom": [10.5, 10.5, 31.0], "elements": "O O O Si O O O Si Si Si O O O O Si O O O O O O O O O O Si Si O O O Si Si O Si O O Si O O O Si Si Si O Si O O Si O O O O O O O O Si O Si O O Si Si O Si O Si Si O Si O O O Hf O O Hf O O Hf O O O Hf O O Hf Hf Hf O O Hf Hf O O O Hf Hf O O O O O O O Hf O Hf Hf Hf O O O O O O O Hf O O Hf O O Hf O Hf O O O Hf Hf O Hf O O O O O O O O Hf Hf O O O O O O O O Tc Tc Sc O O O O O O O Tc O Sc Tc Sc O O O O O Sc", "tags": "1001110110101101100000101001101011100010000010100111001000101100001101112212211111121222211122112122221221111212122211112211211111112121122221211111111111111111111111111111", "positions_angstrom": [[8.526, 10.463, 12.086], [8.244, 7.063, 5.316], [1.873, 1.411, 7.135], [2.424, 4.994, 11.341], [1.044, 4.565, 12.113], [2.189, 6.184, 10.292], [1.326, 9.439, 7.404], [7.675, 6.617, 11.052], [9.76, 2.546, 9.754], [7.905, 9.722, 8.611], [6.234, 1.289, 11.8], [9.821, 8.393, 6.594], [8.271, 8.108, 11.01], [1.428, 2.165, 13.365], [4.308, 3.884, 6.524], [3.146, 0.134, 12.198], [5.456, 3.366, 10.489], [9.495, 9.501, 8.941], [7.973, 9.884, 5.4], [5.726, 4.216, 5.801], [7.394, 2.097, 5.668], [3.8, 10.243, 7.629], [9.546, 3.173, 13.004], [7.485, 3.846, 7.717], [7.522, 5.906, 9.585], [7.238, 3.66, 6.104], [0.405, 1.994, 6.884], [0.397, 2.379, 10.857], [8.744, 5.799, 11.971], [1.698, 5.361, 7.871], [5.522, 7.969, 12.424], [2.68, 9.256, 8.252], [2.94, 3.798, 10.422], [3.19, 9.338, 11.312], [8.364, 1.956, 10.407], [7.784, 0.582, 7.73], [1.443, 4.853, 6.34], [3.001, 4.612, 5.83], [4.204, 2.653, 12.87], [8.394, 4.509, 5.326], [8.338, 4.94, 8.575], [3.43, 1.327, 7.524], [1.965, 6.646, 8.81], [0.536, 7.417, 8.867], [8.315, 8.9, 12.468], [4.382, 4.26, 8.128], [9.28, 4.123, 9.656], [0.031, 8.687, 7.996], [7.431, 8.528, 7.572], [2.537, 9.59, 9.832], [4.734, 8.764, 11.241], [6.784, 8.777, 13.067], [0.649, 3.451, 6.247], [0.347, 5.81, 5.537], [7.06, 10.142, 9.908], [4.195, 2.248, 6.437], [9.213, 5.822, 5.852], [9.158, 5.789, 7.479], [5.542, 2.77, 12.055], [9.852, 1.128, 6.004], [4.42, 7.638, 13.596], [0.517, 2.99, 12.406], [8.248, 0.815, 6.176], [3.086, 7.684, 8.191], [8.273, 8.459, 6.157], [10.147, 2.132, 8.28], [2.944, 7.07, 13.125], [4.186, 3.37, 9.5], [3.798, 1.894, 8.996], [7.508, 0.692, 11.064], [2.349, 8.145, 12.046], [6.196, 6.655, 11.714], [9.297, 1.373, 23.622], [5.374, 10.21, 24.323], [2.345, 0.84, 20.297], [4.1, 3.067, 25.521], [5.573, 6.53, 24.01], [10.159, 8.23, 19.998], [1.96, 6.598, 18.421], [1.227, 2.71, 20.171], [7.619, 2.923, 18.334], [0.387, 4.587, 20.026], [7.877, 10.707, 19.133], [2.993, 8.092, 25.267], [7.165, 0.992, 16.264], [1.205, 4.743, 23.828], [5.467, 2.997, 23.98], [7.927, 1.33, 25.159], [0.536, 6.739, 23.81], [1.404, 9.761, 17.76], [5.502, 1.261, 19.967], [8.763, 0.806, 20.857], [2.753, 4.746, 25.13], [3.554, 10.047, 25.716], [9.116, 4.205, 23.368], [7.354, 7.241, 22.96], [0.135, 2.941, 24.087], [0.937, 9.884, 19.8], [6.172, 8.478, 24.812], [7.022, 6.318, 25.508], [3.959, 4.65, 23.485], [6.487, 4.716, 23.604], [2.08, 3.151, 18.188], [8.887, 9.851, 25.121], [1.299, 8.688, 24.358], [1.008, 6.655, 20.281], [4.626, 7.974, 19.553], [3.856, 6.328, 18.706], [9.262, 4.33, 21.361], [8.148, 7.952, 24.682], [2.202, 8.559, 20.31], [9.296, 3.0, 25.64], [7.088, 4.656, 16.222], [1.622, 3.076, 25.693], [1.723, 6.501, 25.572], [1.277, 1.084, 24.152], [5.347, 2.999, 21.819], [8.445, 7.764, 21.316], [4.978, 4.664, 19.529], [3.014, 5.984, 20.495], [10.384, 10.18, 23.559], [4.027, 8.12, 23.609], [10.612, 8.093, 15.924], [4.211, 4.686, 21.47], [6.311, 0.387, 25.898], [3.685, 7.922, 21.534], [7.633, 4.972, 20.483], [4.713, 9.802, 21.586], [1.24, 4.687, 16.03], [4.094, 1.308, 21.289], [6.576, 3.372, 19.875], [2.899, 3.128, 21.167], [8.059, 4.644, 25.006], [9.81, 0.228, 16.248], [6.59, 1.269, 23.594], [9.605, 8.319, 23.158], [9.89, 6.248, 21.736], [6.821, 3.082, 25.489], [9.452, 6.376, 25.018], [3.977, 1.271, 23.645], [4.178, 6.358, 25.53], [6.172, 9.558, 19.867], [2.852, 1.466, 25.291], [0.162, 2.719, 21.843], [7.664, 9.77, 21.544], [8.028, 2.571, 21.136], [9.455, 8.257, 13.372], [9.185, 5.604, 17.704], [1.774, 10.124, 14.978], [7.243, 7.942, 19.805], [3.02, 2.7, 15.581], [8.759, 4.688, 16.359], [2.557, 3.905, 16.681], [8.725, 1.489, 17.715], [5.45, 9.902, 17.8], [3.4, 5.649, 12.425], [9.465, 3.082, 16.458], [6.624, 3.699, 12.775], [9.341, 5.523, 14.922], [4.912, 2.103, 17.409], [1.689, 6.77, 14.068], [5.514, 0.724, 16.661], [10.479, 10.388, 21.577], [3.107, 1.294, 13.708], [0.653, 9.654, 16.169], [8.239, 3.868, 11.846], [5.038, 6.483, 21.963], [1.834, 7.074, 22.251], [10.271, 1.303, 19.328], [3.847, 5.072, 16.932], [4.589, 0.398, 15.251], [10.313, 6.505, 13.465]]}, "run_times": ["melt and quench of 2 cells with the learned potential PET-MAD, 64 runs (172 atoms): 2,296 to 7,483 s each on 4 vCPUs (AMD EPYC, Intel Xeon).", "r²SCAN relaxation, 128 runs (172 atoms): 174 to 1,281 s each on 16 vCPUs (AMD EPYC, Intel Xeon).", "HSE06 single point, 4 runs (172 atoms): 741 to 2,002 s each on 16 vCPUs (AMD EPYC, Intel Xeon)."]}